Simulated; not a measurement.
{"formula": "La2Mg3Ag2", "space_group": "C2/m", "property": "electric field gradients and quadrupole couplings", "method": {"name": "r²SCAN", "program": "dft", "known_error": "In our tests on 74 crystals, 83 quadrupole couplings of various elements lay typically 10% from the measured ones, and within 25% four times in five, though small ones can be far off."}, "notes": ["The gradients are for atoms at rest. Vzz is the tensor's principal value of largest size. A coupling is the size of eQVzz/h, for the isotope's tabulated quadrupole moment Q (Stone, IAEA, INDC(NDS)-0833, 2021). A site's number counts its element's sites in the structure's order."], "caution": "Some of these results are doubtful; see the notes after them.", "values": {"sites": {"La": {"Vzz_1e21_V_per_m2": 5.25, "asymmetry": 0.62, "Vzz_axis": "at 27° to its shortest bond (to Ag)", "isotope": "139La", "quadrupole_coupling_size_MHz": 26.1, "highest_NQR_line_MHz": 5.37}, "Mg1": {"Vzz_1e21_V_per_m2": -1.09, "asymmetry": 0.52, "isotope": "25Mg", "quadrupole_coupling_size_MHz": 5.26, "highest_NQR_line_MHz": 1.51}, "Mg2": {"Vzz_1e21_V_per_m2": -0.4, "asymmetry": 0.34, "isotope": "25Mg", "quadrupole_coupling_size_MHz": 1.94, "highest_NQR_line_MHz": 0.568}, "Ag": {"Vzz_1e21_V_per_m2": 7.82, "asymmetry": 0.79}}}, "structure": {"cell": {"a": 10.762, "b": 4.437, "c": 7.743, "beta": 94.48}, "sites": [["La", "4i", 0.3708, 0, 0.6592], ["Mg", "2a", 0, 0, 0], ["Mg", "4i", 0.3238, 0, 0.1288], ["Ag", "4i", 0.0821, 0, 0.6551]], "relaxed_in": "r²SCAN", "starting_structure": "a calculated one from the Alexandria database"}, "ground_state": {"method": "r²SCAN", "program": "dft", "energy_above_hull_meV_per_atom": 60, "magnetic_order": "none"}, "notes_on_the_results": {"notes": ["At Mg1, Mg2 and Ag, a coarser mesh of k-points may change the gradient by up to a quarter, or by 0.04 × 10²¹ V/m² where it is small.", "The remaining notes are on the crystal's structure and ground state.", "Another structure of this formula, one from Alexandria in space group C2/m too but with its atoms arranged differently, lies 51 meV per atom below the crystal."]}, "run_times": {"this_property": ["r²SCAN single point with electric field gradients, 2 runs (7 atoms): 10 s (980 k-points) and 43 s (2,160 k-points) on 16 vCPUs."]}}